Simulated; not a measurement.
{"formula": "Sb2Te3", "space_group": "R-3m", "property": "the optical frequencies, with the atoms that move in each", "method": {"name": "lattice dynamics at Γ, starting from the crystal as relaxed in AM05", "program": "VASP 6.6.1", "run_in": "AM05", "as_run": ["VASP calculated the vibrations at Γ from displacements in AM05, for the relaxed crystal."], "in_general": "The harmonic frequencies at the zone centre of the primitive cell are calculated in the ground state's own method and magnetic order, for a metal or an insulator. They leave out the longitudinal shift, anharmonicity and the rest of the zone, so they can't show that a crystal is stable. Against 15 or more crystals' measurements, r²SCAN's and HSE06's highest frequency was typically 2 or 3% off, more if soft. Our DFT code gives the force constants, or VASP the forces on displaced atoms, from which our own scripts take them. The scripts impose the crystal's symmetry and the acoustic sum rule, and find the modes."}, "notes": ["VASP calculated the vibrations at Γ from displacements in AM05, for the relaxed crystal."], "values": {"lowest_optical_vibration_at_Γ_in_cm⁻¹": 47, "highest_vibration_at_Γ_without_the_longitudinal_shift_in_cm⁻¹": 171}, "structure": {"cell": {"a": 4.265, "c": 32.037}, "sites": [["Sb", "6c", 0, 0, 0.3946], ["Te", "3a", 0, 0, 0], ["Te", "6c", 0, 0, 0.2193]], "relaxed_in": "AM05", "starting_structure": "a measured one from the Crystallography Open Database"}, "notes_on_the_results": {"notes": ["Optical vibrations at Γ in cm⁻¹, each with the element that has the largest share of its kinetic energy: 47 (×2, 53% Sb), 62 (65% Te), 78 (×2, 61% Sb), 102 (×2, 100% Te), 112 (99% Te), 115 (×2, 53% Te), 158 (61% Sb), 171 (65% Sb). In a polar crystal these are the transverse frequencies.", "Each element's frequency in cm⁻¹, if one of its atoms moved in every primitive cell, all in step, with the other atoms held, as a root mean square over sites and directions: Sb 98 and Te 92. The root mean square of all the frequencies at Γ, with the three acoustic ones as zero, is 95 cm⁻¹."]}, "run_times": {"this_calculation": ["VASP, AM05 forces in one displaced cell for Γ phonons, 10 runs (5 atoms): from 68 s (338 k-points) to 3.9 min (968 k-points) on 16 vCPUs, summing to 24 min."]}}